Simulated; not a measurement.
{"formula": "PbTaSe2", "space_group": "P-6m2", "property": "optical response and colour of a metal", "method": {"name": "r²SCAN", "program": "dft", "known_error": "In our tests on 21 metals, its reflectance near 633 nm missed the measured one by 4 percentage points in the median, but by 19 to 28 in copper, TiN and AuAl₂, and in an earlier test by 38 in VN."}, "notes": ["The spectrum is that of independent particles, without local fields or spin–orbit coupling. The free electrons' damping isn't calculated, but taken as 0.1 eV. The transitions between bands are smeared by 0.1 eV, and their lifetimes, which would smooth peaks and dips, are left out.", "A reflectance is a flat surface's at normal incidence, and the colour is that of its mirror reflection in daylight. They and ε are means over polarisations. The film is free-standing and has that mean ε, and the sunlight is AM1.5G. The sphere is far smaller than the wavelength, and a value for a range is a mean over photon energy. The dip is the lowest clear local minimum from 390 to 750 nm, and its place is only rough.", "The lowest plasmon is taken as the first energy at which ε₁ rises through zero with an ε₂ under 2, or under 5 if that zero is sharp. The strongest peak of energy loss can lie far higher. Over 8 eV ε₁ often grazes zero, so the plasmon can be many eV wide, and another zero could have counted. Its energy hasn't been tested against measurement."], "caution": "The crystal's structure or ground state is in some doubt; see the notes after the results.", "structure": {"cell": {"a": 3.471, "c": 8.982}, "sites": [["Pb", "1a", 0, 0, 0], ["Ta", "1b", 0, 0, 0.5], ["Se", "2h", "1/3", "2/3", 0.3157]], "relaxed_in": "r²SCAN", "starting_structure": "a calculated one from the Open Quantum Materials Database"}, "values": {"unscreened_plasma_energy_of_free_electrons_eV": 4.04, "least_unscreened_plasma_energy_over_polarisations_eV": 2.35, "polarisation_of_plasmon_and_onset": "across c", "lowest_plasmon_eV": 17.94, "interband_onset_eV": null, "reflectance_percent": {"450 nm": 39, "550 nm": 36, "633 nm": 41, "650 nm": 42}, "permittivity_at_633_nm": {"ε1": 2.9, "ε2": 12}, "dip_in_reflectance": {"wavelength_nm": 530, "reflectance_percent": 36}, "interband_ε2": {"0.5 eV": 16, "0.75 eV": 18, "1 eV": 21, "1.25 eV": 14, "1.5 eV": 10, "2 eV": 11, "3 eV": 12, "5 eV": 12}, "colour_CIELAB": {"L*": 67, "a*": 4, "b*": -2, "C*": 5}, "sunlight_absorbed_by_an_opaque_piece_percent": 54, "daylight_through_a_10_nm_film_percent": 41, "width_of_hyperbolic_range_eV": 0.0, "absorption_of_a_small_sphere_in_water_um2_per_um3": {"400 to 700 nm": 14, "700 to 1350 nm": 7.9}, "mean_interband_ε2_from_800_to_2500_nm": 16}, "ground_state": {"method": "r²SCAN", "program": "dft", "energy_above_hull_meV_per_atom": 73, "magnetic_order": "none"}, "notes_on_the_results": {"notes": ["The free electrons' plasma energy is 4.04 eV (4.7 across c and 2.4 along c). The plasmon is given for light polarised across c, where the crystal conducts best. That polarisation's ε₁ first rises through zero at 1.45 eV, but with an ε₂ of 11 that is too damped to count as a plasmon. The lowest zero that is sharp, or has little loss, is the plasmon at 17.94 eV.", "Up to 8 eV, the mean ε₂ of the transitions between bands has 5 peaks, of which the lowest in energy and the most prominent are 22 at 0.9 eV, 14 at 1.8 eV, 13 at 2.9 eV and 15 at 4.7 eV. For light polarised across c, the ε₂ of the transitions between bands is already over 1 at 0.3 eV, the lowest energy that is looked at, so no onset is given. A clear window, in which it stays under 1 just above the plasmon, is looked for only where the plasmon lies under 5 eV.", "At 633 nm, depending on the polarisation, it reflects 43% across c and 35% along c, a contrast of 8 points.", "Between 0.5 and 5 eV, a small sphere of it in water absorbs with its most prominent peak at 3.96 eV, where its cross-section for each volume is 40 μm² per μm³ and ε is −0.39 + 7.0i for the polarisation that absorbs most. The sphere's plasmon needs ε₁ near −3.5 and a small ε₂.", "From 4.76 eV to 5.85 eV, ε₁ is negative for one polarisation and positive for another, and that is the widest of several such stretches. But to count as hyperbolic it has to be larger in size than ε₂ in both, and no such range is 0.05 eV wide. Within that stretch it comes nearest at 4.90 eV, where ε is −2.7 + 13i across c and 3.5 + 16i along c.", "The remaining notes are on the crystal's structure and ground state.", "The crystal lies 73 meV per atom above another structure of this formula, one built by analogy with a form of PbTaS₂, in space group P6_3/mmc.", "Another structure of this formula, a measured one (COD 1537921) in space group P-6m2 too but with its atoms arranged differently, lies 72 meV per atom below the crystal."]}, "run_times": {"this_property": ["r²SCAN single point with independent-particle optics (4 atoms, 735 k-points, 62 bands, k·p interpolation between the k-points): 21 s on 4 vCPUs (AMD EPYC 9R45)."]}}